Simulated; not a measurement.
{"formula": "MgGeO3", "space_group": "P2_1/m", "property": "electric field gradients and quadrupole couplings", "method": {"name": "r²SCAN+rVV10", "program": "dft", "known_error": "In our tests on 74 crystals, 83 quadrupole couplings of various elements lay typically 10% from the measured ones, and within 25% four times in five, though small ones can be far off."}, "notes": ["The gradients are for atoms at rest. Vzz is the tensor's principal value of largest size. A coupling is the size of eQVzz/h, for the isotope's tabulated quadrupole moment Q (Stone, IAEA, INDC(NDS)-0833, 2021). A site's number counts its element's sites in the structure's order.", "The remaining notes are on the crystal's structure and ground state.", "The gap in r²SCAN+rVV10 is typically 20 to 30% too narrow, by our tests."], "caution": "Some of these results are doubtful; see the notes after them.", "values": {"sites": {"Mg": {"Vzz_1e21_V_per_m2": 2.83, "asymmetry": 0.07, "Vzz_axis": "at 89° to its shortest bond (to O)", "isotope": "25Mg", "quadrupole_coupling_size_MHz": 13.6, "highest_NQR_line_MHz": 4.08}, "Ge": {"Vzz_1e21_V_per_m2": -6.05, "asymmetry": 0.49, "isotope": "73Ge", "quadrupole_coupling_size_MHz": 28.7, "highest_NQR_line_MHz": 4.68}, "O1": {"Vzz_1e21_V_per_m2": 8.55, "asymmetry": 0.03, "isotope": "17O", "quadrupole_coupling_size_MHz": 5.3, "highest_NQR_line_MHz": 1.59}, "O2": {"Vzz_1e21_V_per_m2": 9.63, "asymmetry": 0.19, "isotope": "17O", "quadrupole_coupling_size_MHz": 5.96, "highest_NQR_line_MHz": 1.78}, "O3": {"Vzz_1e21_V_per_m2": 11.2, "asymmetry": 0.93, "isotope": "17O", "quadrupole_coupling_size_MHz": 6.96, "highest_NQR_line_MHz": 1.86}}}, "structure": {"cell": {"a": 5.544, "b": 2.977, "c": 7.28, "beta": 99.1}, "sites": [["Mg", "2e", 0.1882, 0.25, 0.1385], ["Ge", "2e", 0.2827, 0.25, 0.6997], ["O", "2e", 0.0713, 0.25, 0.8556], ["O", "2e", 0.5788, 0.25, 0.8145], ["O", "2e", 0.7678, 0.25, 0.4361]], "relaxed_in": "r²SCAN+rVV10", "starting_structure": "a calculated one from the Alexandria database"}, "ground_state": {"method": "r²SCAN+rVV10", "program": "dft", "energy_above_hull_meV_per_atom": 68, "magnetic_order": "none"}, "notes_on_the_results": {"notes": ["Where the asymmetry is near 1, Vzz's sign and axis say little.", "The remaining notes are on the crystal's structure and ground state.", "Another structure of this formula, a measured one (COD 9003753) in space group R-3, lies 68 meV per atom below the crystal."]}, "run_times": {"this_property": ["r²SCAN+rVV10 single point with electric field gradients (10 atoms, 320 k-points): 13 s on 4 vCPUs (AMD EPYC)."]}}